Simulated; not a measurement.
{"formula": "C14H20ClN", "space_group": "P2_1", "property": "effective masses", "method": {"name": "r²SCAN+rVV10 without spin–orbit coupling or phonons, as the bare bands' conductivity masses, averaged over each edge's carriers at 300 K", "program": "The DFT code and BoltzTraP2 26.3.1", "known_error": "We have no test on crystals of molecules or on bands as narrow as its electrons', whose masses depend strongly on the functional, and whose real carriers often hop as small polarons."}, "notes": ["A carrier's mass is the harmonic mean over directions.", "The distance to the next band is the least at one k-point, among the states within 0.1 eV of the edge.", "Values are capped at 50 mₑ. A heavier mass is only rough, and the interpolation's noise can make it far too light.", "Coordinates of k are in the reciprocal axes of the conventional cell.", "The remaining notes are on the crystal's structure and ground state.", "In a crystal of molecules, the gap in r²SCAN+rVV10 was typically 35 to 45% narrower than by G₀W₀ in our tests."], "structure": {"cell": {"a": 8.135, "b": 6.978, "c": 11.218, "beta": 102.1}, "sites": [["C", "2a", 0.0052, 0, 0.3864], ["C", "2a", 0.053, 0.2792, 0.7967], ["C", "2a", 0.0649, 0.4832, 0.7506], ["C", "2a", 0.1274, 0.7061, 0.2316], ["C", "2a", 0.1529, 0.8721, 0.4353], ["C", "2a", 0.1731, 0.7726, 0.019], ["C", "2a", 0.2067, 0.729, 0.3649], ["C", "2a", 0.234, 0.8888, 0.5577], ["C", "2a", 0.3163, 0.8478, 0.9632], ["C", "2a", 0.334, 0.6023, 0.4187], ["C", "2a", 0.364, 0.7673, 0.6098], ["C", "2a", 0.4143, 0.758, 0.1761], ["C", "2a", 0.4141, 0.6221, 0.5399], ["C", "2a", 0.4731, 0.8467, 0.0682], ["H", "2a", 0.0033, 0.0811, 0.2009], ["H", "2a", 0.0395, 0.1489, 0.4101], ["H", "2a", 0.052, 0.8403, 0.9847], ["H", "2a", 0.0938, 0.4654, 0.5639], ["H", "2a", 0.1082, 0.2684, 0.8942], ["H", "2a", 0.125, 0.1818, 0.7505], ["H", "2a", 0.134, 0.5555, 0.2059], ["H", "2a", 0.1588, 0.6172, 0.0097], ["H", "2a", 0.1961, 0.5295, 0.7707], ["H", "2a", 0.1925, 1.0002, 0.6123], ["H", "2a", 0.2267, 0.9592, 0.1652], ["H", "2a", 0.2887, 0.9929, 0.9291], ["H", "2a", 0.3328, 0.7583, 0.887], ["H", "2a", 0.3691, 0.4872, 0.3641], ["H", "2a", 0.429, 0.7847, 0.7041], ["H", "2a", 0.4201, 0.6015, 0.176], ["H", "2a", 0.4231, 0.2673, 0.9556], ["H", "2a", 0.4775, 0.8133, 0.2645], ["H", "2a", 0.4852, 0.4934, 0.9098], ["H", "2a", 0.5164, 0.5266, 0.5792], ["N", "2a", 0.2308, 0.8098, 0.1531], ["Cl", "2a", 0.2639, 0.25, 0.146]], "relaxed_in": "r²SCAN+rVV10", "starting_structure": "a measured one from the Crystallography Open Database"}, "values": {"electron_mass_mₑ": 5.8, "electron_masses_by_direction_mₑ": {"along a": 3.6, "along b": 4.5, "normal to the ab plane": 48}, "electron_density_of_states_mass_mₑ": 7.9, "effective_density_of_conduction_states_at_300_K_per_cm3": 5.6e+20, "conduction_bottom_at": "zone-boundary point k = (0.5, 0.5, −0.5)", "distance_to_the_next_conduction_band_eV": 0.0, "hole_mass_mₑ": 2.8, "hole_masses_by_direction_mₑ": {"along a": 1.6, "along b": 2.2, "normal to the ab plane": "over 50"}, "hole_density_of_states_mass_mₑ": 3.1, "effective_density_of_valence_states_at_300_K_per_cm3": 1.4e+20, "valence_top_at": "zone-boundary point k = (0.5, 0, −0.5)", "distance_to_the_next_valence_band_eV": 0.12}, "ground_state": {"method": "r²SCAN+rVV10", "program": "dft", "energy_above_hull_meV_per_atom": 117, "magnetic_order": "none"}, "notes_on_the_results": {"notes": ["Two bands meet at the conduction bottom, to within 5 meV.", "Holes, whose edge lies at the zone-boundary point k = (0.5, 0, −0.5): 1.64 mₑ along a, 2.20 along b and 71 normal to the ab plane, with a harmonic mean of 2.78. Their density-of-states mass, with all bands and valleys, is 3.15 mₑ. At the edge's own wavevector, the next band lies 0.28 eV lower. Among the states within 0.1 eV of the edge, that vertical distance falls to about 0.12 eV."]}, "run_times": {"this_property": ["r²SCAN+rVV10 single point with band energies, 6 runs (72 atoms, 18 k-points): from 9 s (bands at 1 k-point) to 2.4 min (bands at 320 k-points) on 16 vCPUs, summing to 7.9 min.", "BoltzTraP2, band interpolation and Boltzmann transport (72 atoms, 12 bands, 372 irreducible k-points): 4 s on 4 vCPUs (AMD EPYC).", "Together these used 2.1 vCPU-hours."]}}